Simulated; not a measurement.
{"formula": "Ag6InO8(NO3)", "space_group": "Fmm2", "property": "magnetic moments under pressure", "method": {"name": "r²SCAN, from cells of slightly less and more volume with the shape and atoms relaxed, at 0 K", "program": "dft", "known_error": "In our tests of r²SCAN on three strongly magnetic metals, the net moment's fall with pressure was within 12% of the measured one in two of them, but three times too small in YFe₂, and in 29 crystals whose d ln m/d ln V was 1 or more, another meta-GGA found no magnetic order in half, and typically differed by a factor of two in the rest."}, "notes": ["The remaining notes are on the crystal's structure and ground state.", "Without a U, r²SCAN can turn an insulating oxide or halide with moments into a metal.", "r²SCAN can give a metal moments that are too large, or that the real one lacks, and can choose the wrong order."], "structure": {"cell": {"a": 9.546, "b": 10.032, "c": 10.116}, "sites": [["Ag", "8b", 0.25, 0.25, 0], ["Ag", "8c", 0, 0.2459, 0.2449], ["Ag", "8d", 0.2463, 0, 0.7521], ["In", "4a", 0, 0, 0.4985], ["N", "4a", 0, 0, 0.0165], ["O", "4a", 0, 0, 0.1407], ["O", "8c", 0, 0.1084, 0.9559], ["O", "16e", 0.1406, 0.1344, 0.6333], ["O", "16e", 0.1421, 0.1345, 0.3661]], "relaxed_in": "r²SCAN", "starting_structure": "a guess, made by putting other elements into another crystal's structure, and relaxing or resizing it with learned potentials"}, "values": {"log_moment_slope_with_log_volume": -0.07, "hydrostatic_bulk_modulus_GPa": 128}, "ground_state": {"method": "r²SCAN", "program": "dft", "energy_above_hull_meV_per_atom": 0, "magnetic_order": "antiferromagnetic"}, "notes_on_the_results": {"notes": ["With 2% less and more volume (steps of 0.02 in ln V), and the shape and atoms relaxed, in the same magnetic order, the pressure changes by +2.68 and −2.44 GPa, which is a bulk modulus of 128 GPa. Each 1% of volume changes a by 0.50%, b by 0.24% and c by 0.26%.", "The integral of the spin density's size, which is 0.06 μB per atom, changes by +0.11% when squeezed and by −0.18% when stretched, so d ln m/d ln V is −0.07."]}, "run_times": {"this_property": ["r²SCAN relaxation in a fixed cell, 6 runs (19 atoms, 7×7×7 k-mesh, spin-polarised): from 92 s (1 step) to 3.4 min (6 steps) on 16 vCPUs (AMD EPYC), summing to 14 min."]}}